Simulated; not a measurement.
{"formula": "Ce3Al", "space_group": "Pm-3m", "property": "magnetic ground state among collinear orders", "method": {"name": "r²SCAN", "program": "dft", "known_error": "On compounds of Ce, Yb and the actinides in our tests, it told rightly whether a magnet has a net moment or is an antiferromagnet in 29 of 41, and gave moments to 30 of 43 that have no magnetic order."}, "notes": ["The moments are spins alone, and a site's is that within a sphere whose radius is about 0.4 of its atom's shortest bond.", "The polarisation is averaged over about 0.1 eV.", "r²SCAN leaves the 4f electron of trivalent Ce at the Fermi level, which can make an insulator a metal. A partly filled 4f shell has several states in r²SCAN, and a calculation can end in one that is up to 0.1 eV per atom above the lowest.", "r²SCAN can give a metal moments that are too large, or that the real one lacks, and can choose the wrong order.", "The moment on Ce is the spin alone, without the orbital moment, which opposes the spin and is usually larger."], "caution": "Some of these results are doubtful; see the notes after them.", "values": {"magnetic_order": "ferromagnetic", "kind_of_order_is_decided_in_this_method": true, "net_moment_μB_per_formula_unit": 3.84, "magnetisation_T": 0.42, "site_moments_μB": {"Ce": 1.09, "Al": -0.08}, "spin_polarisation_at_fermi_level_percent": 55, "list_of_orders": [{"order": "parallel spins", "energy_meV_per_magnetic_atom": 0}, {"order": "spins opposed in 1/4 of the Ce–Ce pairs at 3.35 Å", "energy_meV_per_magnetic_atom": 24}, {"order": "spins opposed in 1/3 of the Ce–Ce pairs at 3.35 Å", "energy_meV_per_magnetic_atom": 34}, {"order": "spins opposed in half of the Ce–Ce pairs at 3.35 Å (0.8 μB on Ce)", "energy_meV_per_magnetic_atom": 49}]}, "structure": {"cell": {"a": 4.742}, "sites": [["Ce", "3c", 0, 0.5, 0.5], ["Al", "1a", 0, 0, 0]], "relaxed_in": "r²SCAN", "starting_structure": "a calculated one from the Materials Project"}, "ground_state": {"method": "r²SCAN", "program": "dft", "energy_above_hull_meV_per_atom": 0}, "notes_on_the_results": {"notes": ["By their coarse meshes of k-points, the list's energies can be several meV off.", "This is the lowest state found from seven collinear starts. The list's distances and energies, per Ce, are from rougher runs with fewer k-points, on the structure relaxed from parallel spins. With the two compared states relaxed and with the full k-points, the best other state of short period lies 33 meV per Ce higher. An order that turns over less often, as with two layers up and two down, lies closer to parallel spins, at +24 meV per Ce in the rougher runs, but isn't counted as the best other state. The list leaves out further states, from +57 up."]}}